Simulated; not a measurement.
{"formula": "C10H18AgN3O6", "space_group": "P-1", "property": "Bader charges", "method": {"name": "r²SCAN+rVV10, with Bader's analysis of the density", "program": "our DFT code", "known_error": "In our tests on over 100 crystals, our DFT code's and VASP's mean charges of an element differed by 0.01 e in the median, and by about 0.3 e at most, in perchlorates, where our DFT code's match a calculation with all the electrons."}, "notes": ["Sites are numbered by element in the order of the structure's list, and are given only where an element's atoms differ by 0.05 e or more.", "A Bader charge is not an oxidation state: in a salt it's usually smaller, and in an alloy it also counts how the atoms share the space.", "Our own script averages the atoms' charges, and gives any maximum of the density on a bond between two like atoms of a non-metal or metalloid to those atoms.", "The remaining notes are on the crystal's structure and ground state.", "r²SCAN+rVV10 puts Cu's and Ag's filled d levels too high, so such a compound's gap is typically 0.6 to 1.1 eV too narrow, and can close."], "caution": "The crystal's structure or ground state is in some doubt; see the notes after the results.", "structure": {"cell": {"a": 7.418, "b": 8.347, "c": 11.6, "alpha": 69.39, "beta": 79.29, "gamma": 86.1}, "sites": [["Ag", "2i", 0.1775, 0.413, 0.2999], ["C", "2i", 0.0986, 0.2447, 0.9563], ["C", "2i", 0.0628, 0.1143, 0.8065], ["C", "2i", 0.119, 0.8301, 0.1869], ["C", "2i", 0.086, 0.7062, 0.0354], ["C", "2i", 0.2207, 0.294, 0.0295], ["C", "2i", 0.171, 0.1528, 0.878], ["C", "2i", 0.1971, 0.7418, 0.1068], ["C", "2i", 0.2079, 0.671, 0.7211], ["C", "2i", 0.4121, 0.7137, 0.6837], ["C", "2i", 0.5396, 0.185, 0.2405], ["O", "2i", 0.1558, 0.2668, 0.1427], ["O", "2i", 0.1517, 0.9017, 0.3572], ["O", "2i", 0.2144, 0.0769, 0.5196], ["O", "2i", 0.3718, 0.3595, 0.9691], ["O", "2i", 0.3927, 0.8246, 0.252], ["O", "2i", 0.3644, 0.3295, 0.577], ["N", "2i", 0.1254, 0.6064, 0.6394], ["N", "2i", 0.2272, 0.8555, 0.2684], ["N", "2i", 0.4718, 0.4426, 0.2967], ["H", "2i", 0.086, 0.077, 0.5563], ["H", "2i", 0.1159, 0.0415, 0.7469], ["H", "2i", 0.1306, 0.7839, 0.7275], ["H", "2i", 0.2219, 0.0339, 0.4514], ["H", "2i", 0.1432, 0.6378, -0.0268], ["H", "2i", 0.1518, 0.6905, 0.55], ["H", "2i", 0.1837, 0.5746, 0.8146], ["H", "2i", 0.187, 0.4944, 0.6357], ["H", "2i", 0.3133, 0.1129, 0.8736], ["H", "2i", 0.3946, 0.1515, 0.2657], ["H", "2i", 0.3414, 0.7079, 0.0972], ["H", "2i", 0.3132, 0.2528, 0.5446], ["H", "2i", 0.5237, 0.5296, 0.2108], ["H", "2i", 0.4832, 0.4925, 0.3634], ["H", "2i", 0.3796, 0.9323, 0.7433], ["H", "2i", 0.4437, 0.2566, 0.6317], ["H", "2i", 0.5622, 0.2606, 0.1408], ["H", "2i", 0.4418, 0.7903, 0.5841]], "relaxed_in": "r²SCAN+rVV10", "starting_structure": "a measured one from the Crystallography Open Database"}, "values": {"mean_charges_e": {"Ag": 0.57, "C": 0.27, "O": -1.01, "N": -0.65, "H": 0.27}, "charges_of_unlike_sites_e": {"C1": -0.04, "C2": 0.01, "C3": 0.26, "C4": 0.0, "C5": 1.79, "C6": 0.0, "C7": -0.03, "C8": 0.33, "C9": 0.36, "C10": -0.03, "O1": -1.26, "O2": -0.59, "O3": -1.22, "O4": -1.26, "O5": -0.51, "O6": -1.24, "N1": -1.12, "N2": 0.29, "N3": -1.11, "H1": 0.61, "H2": 0.1, "H3": 0.05, "H4": 0.62, "H5": 0.09, "H6": 0.39, "H7": 0.03, "H8": 0.45, "H9": 0.1, "H10": 0.03, "H11": 0.16, "H12": 0.62, "H13": 0.45, "H14": 0.42, "H15": -0.01, "H16": 0.6, "H17": 0.06, "H18": 0.02}, "mean_basin_volumes_Å3": {"Ag": 23.7, "C": 8.8, "O": 16.9, "N": 11.2, "H": 4.3}}, "ground_state": {"method": "r²SCAN+rVV10", "program": "our DFT code", "energy_above_hull_meV_per_atom": 253, "magnetic_order": "none"}, "notes_on_the_results": {"notes": ["The basins leave out 2% of the cell, where the density is under 0.001 electrons per bohr³.", "The remaining notes are on the crystal's structure and ground state.", "The crystal's relaxation moved far from the starting structure.", "Its volume ends 8% smaller and its cell's c ends 17% shorter than in the measured structure from which it began. The calculation leaves out thermal and zero-point expansion."]}, "run_times": {"this_property": ["Our DFT code, r²SCAN+rVV10 single point with Bader charges (76 atoms, 72 k-points): 57 s on 16 vCPUs (AMD EPYC)."]}}